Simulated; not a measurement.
{"formula": "Fe2Ni3Pt", "space_group": "C2/m", "property": "electric field gradients and quadrupole couplings", "method": {"name": "r²SCAN", "program": "our DFT code", "known_error": "These runs use our DFT code's usual PAW data, as the ground state did."}, "notes": ["The gradients are for atoms at rest. Vzz is the tensor's principal value of largest size. A coupling is the size of eQVzz/h, for the isotope's tabulated quadrupole moment Q (Stone, IAEA, INDC(NDS)-0833, 2021). A site's number counts its element's sites in the structure's order.", "Spin–orbit coupling is left out, which can move the gradients at and beside Pt. In our tests it moved some heavy elements' by next to nothing, and Bi's in Bi₂Se₃ by over half.", "We haven't compared a gradient at Pt with measurement, so the known error doesn't cover it.", "The gradients are those of the magnetic state, whose order, uneven filling of the orbitals or slight distortion can give a site a gradient or an asymmetry that the structure's symmetry forbids. Where it makes a site's atoms differ, the largest is given. An NQR line leaves out the hyperfine field of that order, which would split it.", "The remaining notes are on the crystal's structure and ground state.", "r²SCAN puts the magnetic metals Cr, Fe and Co too low in energy beside many of their compounds, so one that has been made can seem unstable, most of all where that element is among its competing phases.", "r²SCAN can give a metal moments that are too large, or that the real one lacks, and can choose the wrong order."], "values": {"sites": {"Fe1": {"Vzz_1e21_V_per_m2": -0.46, "asymmetry": 0.14}, "Fe2": {"Vzz_1e21_V_per_m2": -1.41, "asymmetry": 0.05}, "Ni1": {"Vzz_1e21_V_per_m2": 0.48, "asymmetry": 0.43, "isotope": "61Ni", "quadrupole_coupling_size_MHz": 1.88, "highest_NQR_line_MHz": 0.971}, "Ni2": {"Vzz_1e21_V_per_m2": -2.05, "asymmetry": 0.11, "isotope": "61Ni", "quadrupole_coupling_size_MHz": 8.04, "highest_NQR_line_MHz": 4.03}, "Ni3": {"Vzz_1e21_V_per_m2": -1.38, "asymmetry": 0.43, "isotope": "61Ni", "quadrupole_coupling_size_MHz": 5.4, "highest_NQR_line_MHz": 2.78}, "Pt": {"Vzz_1e21_V_per_m2": 4.94, "asymmetry": 0.54, "Vzz_axis": "along b"}}}, "structure": {"cell": {"a": 13.193, "b": 3.554, "c": 7.369, "beta": 123.88}, "sites": [["Fe", "4i", 0.0871, 0, 0.2306], ["Fe", "4i", 0.2595, 0, 0.1513], ["Ni", "4i", 0.0838, 0, 0.6978], ["Ni", "4i", 0.2481, 0, 0.6187], ["Ni", "4i", 0.4182, 0, 0.5411], ["Pt", "4i", 0.4108, 0, 0.0395]], "relaxed_in": "r²SCAN", "starting_structure": "a calculated one from the Alexandria database"}, "ground_state": {"method": "r²SCAN", "program": "our DFT code", "energy_above_hull_meV_per_atom": 64, "magnetic_order": "ferromagnetic"}, "notes_on_the_results": {"notes": ["By Löwdin's projections in our DFT code, Pt's d orbitals hold 9.08 electrons, and dxy + dx²−y² − (dxz + dyz)/2 − dz² is −0.04, with z along the axis of Vzz. These counts move charge from anions to cations, so they compare only between sites with like neighbours, and to about 0.03 electron. A positive imbalance makes Vzz more positive, but uneven p orbitals, which aren't counted, often outweigh it.", "The gradient at Pt is what is left of large parts that cancel.", "The gradient at Ni1, Ni2 and Ni3 is less sure than the known error says. In our repeats of gradients over 0.3 × 10²¹ V/m² that passed our other checks, our DFT code's and VASP's sizes differed by over a quarter at 17 of 48 sites of Ni, against 4% of the sites of most other elements.", "At Fe1, Fe2, Ni1, Ni2 and Ni3, a coarser mesh of k-points may change the gradient by up to a quarter, or by 0.04 × 10²¹ V/m² where it is small."]}, "run_times": {"this_property": ["Our DFT code, r²SCAN single point with electric field gradients (12 atoms, 1,296 k-points, spin-polarised): 3.8 min on 16 vCPUs (Intel Xeon).", "Our DFT code, r²SCAN single point with electric field gradients on a coarser k-mesh as a check (12 atoms, 675 k-points, spin-polarised): 3.9 min on 16 vCPUs (Intel Xeon).", "Our DFT code, r²SCAN single point (12 atoms, 675 k-points, spin-polarised): 75 s on 16 vCPUs (AMD EPYC).", "Together these used 2.4 vCPU-hours."]}}